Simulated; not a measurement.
{"formula": "SrSn3S4", "space_group": "Pm", "property": "point defect", "of": {"defect": "Li on Sr's site"}, "method": {"name": "r²SCAN+rVV10 supercell at one k-point, searched from several starting structures in PBEsol, corrected for its size, and set against HSE06's band edges", "program": "VASP 6.6.1, with our DFT code for the band edges and the permittivity, and pydefect 0.10.1 for the correction", "known_error": "Twenty-four acceptors' levels were 0.26 eV from measured ones on average, and mostly too deep; formation energies were 0.5 eV off for Schottky and Frenkel pairs, nearly all in halides, and a like calculation of neutral oxygen vacancies was 0.8 eV off."}, "notes": ["Charges from +1 to −1 were calculated, in a supercell of 48 atoms whose images lie 9.6 Å apart. There, at one mean-value k-point, away from Γ, VASP relaxed ten defect structures with PBEsol, and then, with r²SCAN+rVV10, the best at each charge that the defect held. A relaxation stops, often at its first step in the second functional, once it is predicted to gain under 4 meV more in the first or 8 meV in the second, and that gain is counted. One that runs out of steps may have up to 50 meV left. The size correction (after Kumagai and Oba) uses a static permittivity of 20 to 37 by axis.", "Only the nearest neighbours are listed, so longer bonds may be left out."], "caution": "Some of these results are doubtful; see the notes after them.", "structure": {"cell": {"a": 4.332, "b": 4.044, "c": 11.374, "beta": 92.04}, "sites": [["Sr", "1a", 0, 0, 0], ["Sn", "1a", 0.2075, 0, 0.5103], ["Sn", "1b", 0.5227, 0.5, 0.7302], ["Sn", "1b", 0.7185, 0.5, 0.2417], ["S", "1a", 0.3308, 0, 0.2518], ["S", "1a", 0.9171, 0, 0.7372], ["S", "1b", 0.4901, 0.5, 0.956], ["S", "1b", 0.8238, 0.5, 0.4628]], "relaxed_in": "r²SCAN+rVV10", "starting_structure": "a calculated one from the Open Quantum Materials Database"}, "values": {"host_band_gap_eV": 1.08, "stable_charges": [0, -1], "transition_levels": [{"charges": "0/-1", "above_valence_band_eV": 0.01, "below_conduction_band_eV": 1.08, "kind": "shallow acceptor"}], "formation_energy_with_fermi_level_at_valence_band_top_eV": {"0": 0.5, "-1": 0.5}, "formation_energy_with_fermi_level_in_mid_gap_eV": -0.04, "growth_for_these_energies": {"favours_the_defect": "most", "chemical_potentials_from_elements_at_0_K_eV": {"Li": -1.8, "Sr": -4.08}, "in_equilibrium_with": ["the phases into which the crystal would decompose, in its place", "solid SnS from the Materials Project", "solid SrSnS₂ (structure by analogy)", "solid Li₂SrSnS₄"]}}, "ground_state": {"method": "r²SCAN+rVV10", "program": "our DFT code", "energy_above_hull_meV_per_atom": 32, "magnetic_order": "none"}, "notes_on_the_results": {"notes": ["Aligned by the mean electrostatic potential, HSE06's valence-band top lies 0.14 eV below r²SCAN+rVV10's, and its conduction-band bottom 0.07 eV above r²SCAN+rVV10's, whose gap is 0.87 eV with the supercell's settings. These values leave out spin–orbit coupling, which narrows the ground state's gap by 0.05 eV. Unless it is said below, a deep level stays put while those edges move, so its depth changes by that edge's shift.", "The level (0/−1) is shallow: no deeper state of its hole was found by a search that began in PBEsol, and a hydrogen-like model with a calculated band mass of 0.32 free-electron masses binds it by under 0.01 eV.", "At a charge of −1, it has 3 S at 2.54 Å, where Sr had 6 S at 2.99 to 3.16 Å (of which 3 S are now 3.39 to 3.50 Å away), and lies 0.8 Å off the site.", "These energies put the crystal 32 meV per atom above its competing phases of other formulas, so it is taken as level with them, which narrows the chemical potentials' range or fixes them.", "With the Fermi level at the valence-band top, the formation energy is 1.85 eV at a charge of +1. By these runs that charge is never stable, and in a larger cell the defect may not keep it.", "With the Fermi level less than 0.58 eV below the conduction-band bottom its energy is below zero, so it would form until it had pushed the Fermi level back.", "The remaining notes are on the crystal's structure and ground state.", "At its size, the gap in r²SCAN+rVV10 is typically 20 to 40% too narrow, by our tests, and can be under half the real one."]}, "run_times": {"this_property": ["Our DFT code, r²SCAN single point (8 atoms, 50 k-points): 10 s on 4 vCPUs (Intel Xeon Platinum 8259CL).", "Our DFT code, r²SCAN single point (8 atoms, 196 k-points): 3 s on one H100 GPU.", "Our DFT code, r²SCAN single point with band energies, 4 runs (8 atoms, 50 k-points): from 8 s (bands at 19 k-points) to 20 s (bands at 27 k-points) on 4 vCPUs, summing to 49 s.", "Our DFT code, r²SCAN single point with band energies (8 atoms, 50 k-points, bands at 41 k-points): 3 s on one H100 GPU.", "Our DFT code, HSE06 single point with band energies (8 atoms, 105 k-points, bands at 7 k-points): 3.3 min on 16 vCPUs (AMD EPYC).", "Our DFT code, r²SCAN single point with band energies (8 atoms, 96 k-points, bands at 4 k-points): 11 s on 4 vCPUs (AMD EPYC).", "Our DFT code, r²SCAN DFPT Γ-point phonons, permittivity and Born charges with their ground state (8 atoms, 120 k-points, 360-point k-mesh for the density and further k-points of its own for the field's response): 2.1 min on 16 vCPUs (AMD EPYC).", "pydefect, finite-size charge corrections, 10 runs: 2 to 3 s each on 4 vCPUs (AMD EPYC), summing to 22 s.", "Its runs, timed or not, include those on the perfect crystal, and any on an element, but not those behind its hull of competing phases."]}}